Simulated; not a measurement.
{"subject": "GaAlAs₂ with Mg on 6.25% of the Al sites (6.8×10²⁰ cm⁻³)", "series": ["Dopants on 6.25% of the Al sites of GaAlAs₂ (6.8×10²⁰ cm⁻³)", "Mg on Al in GaAlAs₂"], "host": {"name": "GaAlAs₂", "space_group": "P-4m2", "conventional_vectors_ang": {"a": [0.0, -4.014, 0.0], "b": [4.014, 0.0, 0.0], "c": [0.0, 0.0, 5.669]}, "about": "Its lattice was relaxed beforehand in our DFT code, with r²SCAN. It's an ordered model of an alloy whose real crystals are usually disordered.", "conduction_edge_at": "R", "valence_edge_at": "Γ"}, "cell": {"about": "One neutral dopant in a periodic cell with the undoped lattice, so the dopants form an ordered array, all of them substitutional, with no pairs, clusters or compensating defects. It doesn't show whether so much can be dissolved, or how much of it would be active in a real sample. In particular, one neutral dopant can't form a negative DX centre by taking another's electron.", "formula": "Ga16Al15As32Mg", "nearest_dopants_apart_ang": 11.4, "vectors_ang": [[8.028, 8.028, 0.0], [-8.028, 8.028, 0.0], [0.0, 8.028, 11.338]]}, "structure": {"method": "r²SCAN in VASP 6.6.1 (our patched build), on a k-mesh of 3×3×3, through Γ, with our own optimiser. PBEsol first relaxed 6 starts with no symmetry in a cell of 64 atoms: the dopant on its site, with its neighbours moved out or in, with a bond broken in either of two ways, and shaken. r²SCAN then relaxed the lowest few there, each with the symmetry that it nearly had, and the best once more with no symmetry and a bond stretched. A form with less symmetry is taken only if it's lower by about 0.03 eV. In r²SCAN, a dopant whose valence differs from the replaced atom's began with a moment, and unless one is given lost it, or was lower without it. A hybrid's own relaxation, which wasn't run, might trap a carrier that this leaves free.", "site": "Al site, beside 4 As", "point_group": "-42m", "keeps_the_site's_symmetry": true, "dopant's_move_ang": 0.0, "bonds_ang": ["As 2.542", "As 2.542", "As 2.542", "As 2.542"], "the_replaced_atom's_bonds_ang": ["As 2.454", "As 2.454", "As 2.454", "As 2.454"], "atoms_near_the_dopant_ang": ["Mg 0.000 0.000 0.000", "As -2.080 0.000 -1.460", "As 0.000 -2.080 1.461", "As 0.000 2.080 1.461", "As 2.080 0.000 -1.460", "Ga -2.032 -1.995 -2.841", "Ga -1.995 2.031 2.841", "Ga 1.995 -2.032 2.841", "Ga -2.031 1.995 -2.841", "Ga 2.031 -1.995 -2.841", "Ga 1.995 2.032 2.841", "Ga 2.031 1.995 -2.841", "Ga -1.995 -2.032 2.841", "Al 0.000 4.026 0.020", "Al 4.026 0.000 -0.020", "Al -4.026 0.000 -0.020", "Al 0.000 -4.026 0.020"]}, "lattice_strain": {"method": "r²SCAN in VASP 6.6.1 (our patched build): the doped cell's stress, less the undoped cell's and corrected for the plane waves' cutoff and the forces left on its atoms, over the host's stiffness. This is the strain that would free the cell, to first order, averaged over the dopant's orientations. It includes the free carriers' own effect. The bands below are at the undoped lattice, and the gap's further change is the undoped host's under this strain, in r²SCAN.", "known_error": "Against measured lattices, for 17 dopants in Si, Ge, diamond, GaAs, GaSb and two oxides, the median error in the strain over the dopants' density was 0.25 Å³, or 9%, with every sign right, which passed our check. In those oxides, Nb's in SrTiO₃ was 1% too large, and Sn's in In₂O₃ 37% too small. It has no layered host.", "mean_linear_strain_percent": 0.158, "by_axis_percent": {"across c": 0.129, "along c": 0.217}, "linear_strain_over_the_dopants'_density_ang3": 2.31, "gap's_further_change_eV": -0.017}, "bands": {"method": "Each method is a self-consistent run in VASP 6.6.1 (our patched build) on the structure above, with a Gaussian smearing of 0.08 eV and no spin–orbit coupling. Our own script unfolds its orbitals by projecting them on the host's Bloch states. A doped cell's band edge is where most of the weight of the host's edge state has gone, so the dopant's own states may lie in the gap beyond it. Where the dopant splits degenerate states, an edge or valley is the mean of those that fold onto one k-point of the cell. Changes are from the same cell with no dopant, and an edge's own shift is against the mean potential at the cores of the host's atoms beyond the dopant's neighbours. A share on an atom is that of the weight within all the atoms' spheres. Carriers count as free where over half of their orbital (or 35%, if that gives a whole number of them) lies on the host's few states nearest the edge, or nearly all on its nearest dozen, and the edge itself holds some. Two filled orbitals that share one such state evenly count as one. The plane waves reach 430 eV, with the PAW files Al_GW, As_GW, Ga_d_GW and Mg_GW. The undoped host's Fermi surface for that many carriers comes from fine k-meshes of its primitive cell, in the same method, at 0 K, and gives the rigid bands' values. The unfolded band's shift and slope at 4 pairs of k-points then give the values with the dopant, and those with the same carriers in a uniform background in its place. Those points lie away from the array's Bragg planes, on HSE06's surface for the nearest of 0.5, 1, 2 or 3 carriers in the cell. An ordered array also slows an orbital just by mixing in the host's states that it folds nearby, as a random alloy wouldn't. So the slope is divided by that which the same mixture of up to 14 of the nearest would have in the rigid bands. The Fermi level and the edges keep the array's repulsion between those states, except among nearly level ones, whose mean is taken. The optical mass is ne²/ε₀ωp², with ωp unscreened, so a measured plasma edge lies lower by about √ε∞. It has no enhancement by phonons. None of these functionals has the carriers' dynamical screening, which narrows a real doped crystal's gap, and only the hybrid has part of their exchange. The absorption edge is the lowest vertical transition that the carriers don't block, whether or not it's allowed, with no excitons or band tails. The band that holds no carriers is taken to shift as its edge does. The array folds host states near the valence edge onto each other, and the dopant's self-consistent potential mixes them. The scattering potential is the root-mean-square matrix element between those that first become nearly level, about 0.21 eV from the edge and 0.55 Å⁻¹ apart, times the cell's volume. Where a second band is nearly level at the same wavevector, the mean includes the element with it too, which may be zero by symmetry. In the Born approximation the rate of scattering between them goes as its square. It isn't a mobility, and says nothing of scattering between other states. It's left out where the dopant mixes them strongly with further levels.", "known_error": "The masses missed our check against measured plasma energies: for 10 pairs of host and dopant, HSE06's median error was 32%, and the meta-GGAs' 19 to 34%. In HSE06, Mo in In₂O₃ got no mass, and counts as a miss. P in Ge was within 1%, Sn in In₂O₃ about 10% too light, C in GaAs 45% too heavy, and Nb in SrTiO₃ 65% too light. Two labs' masses for Al in ZnO themselves differ by a factor of 1.8. The rise of the absorption edge, or of the Fermi level over the valence edge, missed our check: for 10 donors in oxides and GaN, HSE06's was always above the measured one, by a median of 0.24 eV, or 82%, and the meta-GGAs' by 0.23 to 0.29 eV. It had the right order in 39 of the 41 pairs of one lab's samples that differ by over 0.05 eV. The gap's narrowing by carriers missed our check: for Si in β-Ga₂O₃ and Zn in GaAs, HSE06 gave only about 12% of that inferred from measurements, and the meta-GGAs about 5%. In our tests on F in ZnO and Al in Si, a cutoff of 620 eV with finer grids moved the meta-GGAs' change of gap, Fermi level and mass by at most 1%. For Al in 54 atoms of Si, a finer k-mesh moved HSE06's by 3%, 1% and under 1%. The array's shape matters. For 147 dopants in two shapes of cell, scaled to one concentration, r²SCAN's change of gap differed by a median of 0.012 eV (28% of it), and for one in ten by over 0.04 eV, or more than its own size. Between two shapes of cell, for 120 donors and acceptors in r²SCAN, the dopant's effect on the Fermi level differed by a median of 0.006 eV (2% of its depth), and for one in ten by over 0.04 eV (9%). Its effect on the mass differed by under 4% of the mass for nine in ten.", "HSE06, a screened hybrid": {"k_mesh": "2×2×2, shifted off Γ", "spin": "It was run without spin.", "outcome": "Each dopant gives 1 free hole to the host's valence band, or 6.8×10²⁰ cm⁻³.", "undoped_gap_eV": 1.825, "gap_change_eV": -0.056, "conduction_edge": {"shift_eV": 0.037, "weight_kept_percent": 97, "on_the_dopant_percent": 0.1}, "valence_edge": {"shift_eV": 0.093, "weight_kept_percent": 97, "on_the_dopant_percent": 0.5}, "next_valleys": [{"band": "conduction", "at": "Γ", "from_the_edge_when_undoped_eV": 0.051, "change_eV": -0.001}, {"band": "conduction", "at": "0.94 of the way from Γ to M", "from_the_edge_when_undoped_eV": 0.254, "change_eV": 0.017}], "free_holes": {"with_the_dopant": {"fermi_level_below_the_valence_edge_eV": 0.188, "fermi_level_below_the_conduction_edge_eV": 1.957, "optical_mass_in_electron_masses": 0.478, "unscreened_plasma_energy_eV": 1.4}, "undoped_in_a_uniform_background": {"gap_change_eV": -0.014, "fermi_level_below_the_valence_edge_eV": 0.2, "absorption_edge's_rise_eV": 0.237, "optical_mass_in_electron_masses": 0.463, "unscreened_plasma_energy_eV": 1.43}, "undoped_with_rigid_bands": {"fermi_level_below_the_valence_edge_eV": 0.188, "absorption_edge's_rise_eV": 0.244, "optical_mass_in_electron_masses": 0.465, "optical_mass_by_axis": {"across c": 0.466, "along c": 0.463}, "unscreened_plasma_energy_eV": 1.42, "states_at_the_fermi_level_per_eV_cm3": 5.7e+21}}, "band_at_the_fermi_surface": {"slope_over_the_undoped_band's": 0.97, "at_each_pair_of_k_points": [0.98, 0.98, 0.99, 0.95], "with_only_the_seven_nearest_put_down_to_the_array": 0.96, "with_the_array's_own_slowing": 0.92, "weight_kept_percent": 94, "on_the_dopant_percent": 0.7, "mostly_in_its_shell": "p", "on_the_replaced_atom_when_undoped_percent": 0.5}, "notes": ["It's given no absorption edge with the dopant, since the conduction band wasn't followed at that transition's k-point."]}, "r²SCAN, a meta-GGA": {"k_mesh": "5×5×5, through Γ", "spin": "It was run without spin.", "outcome": "Each dopant gives 1 free hole to the host's valence band, or 6.8×10²⁰ cm⁻³.", "undoped_gap_eV": 1.448, "gap_change_eV": -0.028, "conduction_edge": {"shift_eV": 0.039, "weight_kept_percent": 98, "on_the_dopant_percent": 0.1}, "valence_edge": {"shift_eV": 0.066, "weight_kept_percent": 97, "on_the_dopant_percent": 0.5}, "next_valleys": [{"band": "conduction", "at": "Γ", "from_the_edge_when_undoped_eV": 0.074, "change_eV": -0.004}, {"band": "conduction", "at": "0.94 of the way from Γ to M", "from_the_edge_when_undoped_eV": 0.304, "change_eV": 0.016}], "free_holes": {"with_the_dopant": {"fermi_level_below_the_valence_edge_eV": 0.174, "fermi_level_below_the_conduction_edge_eV": 1.595, "optical_mass_in_electron_masses": 0.499, "unscreened_plasma_energy_eV": 1.38}, "undoped_in_a_uniform_background": {"gap_change_eV": 0.013, "fermi_level_below_the_valence_edge_eV": 0.185, "absorption_edge's_rise_eV": 0.259, "optical_mass_in_electron_masses": 0.481, "unscreened_plasma_energy_eV": 1.4}, "undoped_with_rigid_bands": {"fermi_level_below_the_valence_edge_eV": 0.186, "absorption_edge's_rise_eV": 0.25, "optical_mass_in_electron_masses": 0.479, "optical_mass_by_axis": {"across c": 0.479, "along c": 0.478}, "unscreened_plasma_energy_eV": 1.4, "states_at_the_fermi_level_per_eV_cm3": 5.9e+21}, "rigid_bands'_change_with_spin_orbit_coupling": {"fermi_level's_depth_eV": 0.087, "optical_mass_percent": 24}}, "band_at_the_fermi_surface": {"slope_over_the_undoped_band's": 0.96, "at_each_pair_of_k_points": [0.97, 0.96, 0.97, 0.95], "with_only_the_seven_nearest_put_down_to_the_array": 0.94, "with_the_array's_own_slowing": 0.91, "weight_kept_percent": 93, "on_the_dopant_percent": 0.7, "mostly_in_its_shell": "p", "on_the_replaced_atom_when_undoped_percent": 0.5}, "scattering_potential_for_holes_eV_ang3": 2.0, "notes": ["It's given no absorption edge with the dopant, since the conduction band wasn't followed at that transition's k-point."]}, "TASK, a meta-GGA made for band gaps": {"k_mesh": "5×5×5, through Γ", "spin": "It was run without spin.", "outcome": "Each dopant gives 1 free hole to the host's valence band, or 6.8×10²⁰ cm⁻³.", "undoped_gap_eV": 1.996, "gap_change_eV": -0.027, "conduction_edge": {"shift_eV": 0.044, "weight_kept_percent": 98, "on_the_dopant_percent": 0.1}, "valence_edge": {"shift_eV": 0.071, "weight_kept_percent": 97, "on_the_dopant_percent": 0.5}, "next_valleys": [{"band": "conduction", "at": "Γ", "from_the_edge_when_undoped_eV": 0.16, "change_eV": -0.009}, {"band": "conduction", "at": "0.94 of the way from Γ to M", "from_the_edge_when_undoped_eV": 0.352, "change_eV": 0.013}], "free_holes": {"with_the_dopant": {"fermi_level_below_the_valence_edge_eV": 0.18, "fermi_level_below_the_conduction_edge_eV": 2.149, "optical_mass_in_electron_masses": 0.496, "unscreened_plasma_energy_eV": 1.38}, "undoped_in_a_uniform_background": {"gap_change_eV": 0.015, "fermi_level_below_the_valence_edge_eV": 0.192, "optical_mass_in_electron_masses": 0.475, "unscreened_plasma_energy_eV": 1.41}, "undoped_with_rigid_bands": {"fermi_level_below_the_valence_edge_eV": 0.192, "optical_mass_in_electron_masses": 0.473, "optical_mass_by_axis": {"across c": 0.475, "along c": 0.471}, "unscreened_plasma_energy_eV": 1.41, "states_at_the_fermi_level_per_eV_cm3": 5.7e+21}}, "band_at_the_fermi_surface": {"slope_over_the_undoped_band's": 0.95, "at_each_pair_of_k_points": [0.96, 0.96, 0.96, 0.94], "with_only_the_seven_nearest_put_down_to_the_array": 0.94, "with_the_array's_own_slowing": 0.9, "weight_kept_percent": 93, "on_the_dopant_percent": 0.6, "mostly_in_its_shell": "p", "on_the_replaced_atom_when_undoped_percent": 0.5}, "scattering_potential_for_holes_eV_ang3": 2.0}, "LAK, a meta-GGA made for gaps and bonding": {"k_mesh": "5×5×5, through Γ", "spin": "It was run without spin.", "outcome": "Each dopant gives 1 free hole to the host's valence band, or 6.8×10²⁰ cm⁻³.", "undoped_gap_eV": 1.811, "gap_change_eV": -0.034, "conduction_edge": {"shift_eV": 0.038, "weight_kept_percent": 98, "on_the_dopant_percent": 0.1}, "valence_edge": {"shift_eV": 0.072, "weight_kept_percent": 97, "on_the_dopant_percent": 0.6}, "next_valleys": [{"band": "conduction", "at": "Γ", "from_the_edge_when_undoped_eV": 0.143, "change_eV": -0.007}, {"band": "conduction", "at": "0.94 of the way from Γ to M", "from_the_edge_when_undoped_eV": 0.248, "change_eV": 0.018}], "free_holes": {"with_the_dopant": {"fermi_level_below_the_valence_edge_eV": 0.172, "fermi_level_below_the_conduction_edge_eV": 1.95, "optical_mass_in_electron_masses": 0.515, "unscreened_plasma_energy_eV": 1.35}, "undoped_in_a_uniform_background": {"gap_change_eV": 0.009, "fermi_level_below_the_valence_edge_eV": 0.185, "absorption_edge's_rise_eV": 0.216, "optical_mass_in_electron_masses": 0.495, "unscreened_plasma_energy_eV": 1.38}, "undoped_with_rigid_bands": {"fermi_level_below_the_valence_edge_eV": 0.185, "absorption_edge's_rise_eV": 0.211, "optical_mass_in_electron_masses": 0.493, "optical_mass_by_axis": {"across c": 0.493, "along c": 0.493}, "unscreened_plasma_energy_eV": 1.38, "states_at_the_fermi_level_per_eV_cm3": 5.9e+21}}, "band_at_the_fermi_surface": {"slope_over_the_undoped_band's": 0.96, "at_each_pair_of_k_points": [0.97, 0.96, 0.96, 0.95], "with_only_the_seven_nearest_put_down_to_the_array": 0.94, "with_the_array's_own_slowing": 0.9, "weight_kept_percent": 93, "on_the_dopant_percent": 0.8, "mostly_in_its_shell": "p", "on_the_replaced_atom_when_undoped_percent": 0.5}, "notes": ["It's given no absorption edge with the dopant, since the conduction band wasn't followed at that transition's k-point."]}, "agreement": "The methods agree on the number of free carriers. At the undoped lattice the gap narrows in HSE06, r²SCAN, TASK and LAK. Against the rigid bands', the optical mass changes by no more than 8% in HSE06, r²SCAN, TASK and LAK."}, "run_times": ["PBEsol relaxation of a doped cell in VASP, 6 runs (64 atoms): 220 to 413 s each on 8 vCPUs (AMD EPYC, Intel Xeon).", "r²SCAN relaxation of a doped cell in VASP, 2 runs (64 atoms): 1,226 to 2,913 s each on 32 vCPUs (Intel Xeon).", "r²SCAN bands of the doped cell in VASP (64 atoms): 1,483 s on 32 vCPUs (Intel Xeon).", "r²SCAN stress of the doped cell in VASP (64 atoms): 1,892 s on 32 vCPUs (AMD EPYC).", "r²SCAN stress of the undoped cell in VASP (64 atoms): 1,414 s on 32 vCPUs (AMD EPYC).", "r²SCAN bands of the undoped cell in VASP (64 atoms): 2,496 s on 32 vCPUs (Intel Xeon).", "r²SCAN bands of the undoped cell with carriers in a uniform background in VASP (64 atoms): 1,301 s on 32 vCPUs (AMD EPYC).", "TASK bands of the doped cell in VASP (64 atoms): 1,142 s on 32 vCPUs (AMD EPYC).", "TASK bands of the undoped cell in VASP (64 atoms): 1,316 s on 32 vCPUs (AMD EPYC).", "TASK bands of the undoped cell with carriers in a uniform background in VASP (64 atoms): 1,671 s on 32 vCPUs (AMD EPYC).", "LAK bands of the doped cell in VASP (64 atoms): 1,549 s on 32 vCPUs (Intel Xeon).", "LAK bands of the undoped cell in VASP (64 atoms): 1,797 s on 32 vCPUs (AMD EPYC).", "LAK bands of the undoped cell with carriers in a uniform background in VASP (64 atoms): 1,262 s on 32 vCPUs (Intel Xeon).", "HSE06 bands of the doped cell in VASP (64 atoms): 5,045 s on 32 vCPUs (Intel Xeon).", "HSE06 bands of the undoped cell in VASP (64 atoms): 8,037 s on 32 vCPUs (Intel Xeon).", "HSE06 bands of the undoped cell with carriers in a uniform background in VASP (64 atoms): 7,424 s on 32 vCPUs (Intel Xeon)."]}